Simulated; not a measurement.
{"material": "amorphous Fe₅₁B₂₆Co₂₃", "nominal_atomic_percent": {"B": 26.0, "Co": 23.0, "Fe": 51.0}, "how_its_cells_were_made": "The learned potential PET-OMat-S 1.0 cooled 4 melts of about 100 atoms (starting temperature 2500 to 2700 K) at 68 to 75 K/ps, with its pressure corrected to DFT's, to 45% of their starting temperature, and then to 300 K in a few ps. VASP, in r²SCAN at one k-point, with collinear spin from a ferromagnetic start, then relaxed each glass's atoms and volume at 0 K. So fast a quench leaves more disorder than a real glass has, and the composition may really crystallise or unmix.", "cell": "Number 2 of 4. One cell's values scatter about the glass's.", "atoms_in_the_cell": {"B": 27, "Co": 23, "Fe": 52}, "structure": {"method": "A learned potential's quench, relaxed in r²SCAN by VASP.", "cubic_cell_side_angstrom": 10.051, "positions_angstrom": {"B": [[0.7, 5.03, 5.73], [3.08, 0.08, 8.48], [1.89, 8.78, 6.12], [5.56, 7.22, 5.34], [6.83, 8.68, 8.09], [7.31, 4.69, 5.67], [4.58, 8.15, 3.17], [8.47, 0.23, 6.74], [3.15, 7.91, 6.95], [7.11, 2.92, 8.3], [7.11, 6.43, 5.05], [1.46, 3.14, 8.87], [7.69, 6.27, 0.19], [3.57, 1.17, 9.74], [4.88, 3.13, 3.99], [2.62, 1.82, 5.75], [8.63, 2.03, 4.09], [7.69, 4.65, 1.2], [2.08, 2.86, 2.34], [6.92, 7.56, 1.25], [6.58, 0.99, 0.48], [1.61, 4.59, 9.9], [0.22, 7.6, 2.36], [0.01, 7.42, 7.73], [4.95, 5.54, 8.38], [2.25, 4.98, 6.45], [5.82, 1.85, 7.61]], "Co": [[7.44, 8.2, 6.11], [1.5, 6.84, 6.5], [3.24, 1.95, 3.77], [9.33, 4.84, 10.0], [5.14, 0.03, 8.96], [5.61, 1.24, 3.53], [3.48, 7.88, 4.89], [4.68, 7.81, 1.12], [7.48, 0.94, 8.6], [1.04, 7.77, 4.37], [1.49, 1.03, 9.43], [1.97, 0.88, 1.75], [0.76, 9.04, 0.8], [3.78, 4.01, 2.62], [5.38, 5.15, 4.51], [9.34, 0.82, 0.59], [0.38, 1.91, 3.14], [3.9, 6.29, 2.65], [3.72, 9.86, 2.97], [5.47, 9.28, 4.69], [5.14, 8.18, 7.07], [0.58, 2.89, 0.74], [9.89, 8.91, 6.17]], "Fe": [[7.95, 2.78, 0.19], [7.67, 5.18, 3.55], [5.31, 2.6, 9.5], [3.61, 3.69, 5.62], [7.77, 1.22, 2.33], [4.02, 6.01, 6.5], [3.65, 9.94, 6.44], [6.91, 3.05, 4.28], [1.29, 3.19, 6.8], [1.52, 3.5, 4.37], [9.04, 6.23, 6.03], [1.54, 4.89, 1.96], [6.13, 3.31, 1.88], [8.78, 7.7, 4.1], [8.35, 4.39, 7.57], [9.47, 9.52, 8.55], [7.67, 2.19, 6.34], [6.5, 7.49, 3.34], [4.15, 5.2, 0.32], [4.59, 1.37, 1.42], [7.86, 0.05, 4.54], [6.33, 0.12, 6.67], [6.62, 4.69, 9.38], [4.96, 1.76, 5.72], [9.92, 1.34, 5.52], [8.45, 8.8, 2.02], [8.17, 6.92, 8.28], [3.09, 9.24, 0.35], [3.14, 4.47, 8.27], [9.19, 3.76, 5.15], [6.06, 9.52, 1.97], [0.19, 9.68, 3.17], [1.65, 8.52, 8.41], [1.42, 0.64, 7.13], [2.54, 5.71, 4.41], [6.04, 5.73, 1.72], [6.43, 6.1, 6.99], [9.55, 2.29, 8.29], [3.71, 7.3, 8.82], [0.62, 5.3, 8.09], [2.05, 6.65, 0.38], [2.34, 8.07, 2.48], [1.98, 0.11, 4.6], [7.47, 9.09, 9.99], [6.01, 7.15, 9.35], [3.5, 2.11, 7.8], [5.64, 3.87, 7.04], [0.12, 5.65, 3.75], [8.75, 6.33, 1.91], [9.8, 7.23, 9.92], [2.97, 3.01, 0.4], [8.99, 3.57, 2.42]]}}, "density": {"method": "The volume that VASP's r²SCAN gave after the learned potential's quench.", "known_error": "Against 31 measured amorphous metals it was 3% high on average, and its root-mean-square error in a change was 9%.", "g_per_cm3": 7.44}}